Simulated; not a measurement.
{"formula": "Gd0.125Sc0.875AlO3", "space_group": "Pnma", "property": "random alloy", "of": {"alloy": "Gd1-xScxAlO3", "x": 0.875}, "method": {"name": "r²SCAN on a special quasirandom cell of 80 atoms, at 0 K and without the entropy of mixing; the gap is HSE06's without spin–orbit coupling, from that cell's highest filled level to its lowest empty one", "program": "The DFT code, and icet 4.0 for the arrangement"}, "notes": ["The gap is that of one small arrangement, whose outermost levels may lie on a few atoms, so it can differ in a larger cell.", "In our tests two codes' mixing energies differed by up to 1.3 meV per atom, which here would be 0.06 eV in the interaction parameter.", "r²SCAN can choose the wrong magnetic order for an end member, or give one to a crystal that really has none.", "The cell holds only 2 Gd atoms, so it is a rough stand-in for a random alloy.", "Our list of phases has no other structure of this formula, so none was compared."], "structure": {"cell": {"a": 5.245, "b": 7.243, "c": 4.973}, "sites": [[{"Gd": 0.125, "Sc": 0.875}, "4c", 0.0669, 0.25, 0.4796], ["Al", "4a", 0, 0, 0], ["O", "4c", 0.459, 0.25, 0.6154], ["O", "8d", 0.1966, 0.5594, 0.6941]], "relaxed_in": "r²SCAN", "starting_structure": "one between the relaxed GdAlO3 and ScAlO3, both begun in the structure of GdAlO3, which is a measured one from the Crystallography Open Database"}, "values": {"band_gap_eV": 6.56, "mixing_energy_meV_per_atom": 13.7, "interaction_parameter_eV_per_shared_site": 0.627, "formation_energy_eV_per_atom": -3.556, "net_spin_moment_μB_per_atom": 0.0, "mean_sizes_of_spin_moments_in_atomic_spheres_μB": {"Gd": 6.82}, "density_g_per_cm3": 4.71, "volume_Å3_per_atom": 9.45, "volume_above_vegards_law_percent": 0.3}, "ground_state": {"method": "r²SCAN", "program": "dft", "energy_above_hull_meV_per_atom": 29}, "notes_on_the_results": {"notes": ["Among measured and predicted phases the hull is of Sc3AlO6 (R-3), Al2O3 (R-3c) and Gd3Sc2Al3O12 (Ia-3d), and lies 15 meV per atom below the end members in this structure, from which the mixing energy is taken.", "The cell's spins were started in the antiferromagnetic order that was found for GdAlO3. No other start was tried, so a lower state may exist, and a real alloy's spins may be disordered. The mixing energy is taken from each end member's own lowest state, which for ScAlO3 has no moments.", "The search for the arrangement kept half of the Sc atoms on the sites of each direction of spin, as a random alloy has them on average.", "The structure is the supercell's average, in GdAlO3's symmetry, and the atoms lie up to 0.17 Å from its sites. A learned potential took the relaxation's first steps, and DFT finished it.", "The formation energy is relative to hcp Sc (ferromagnetic in r²SCAN, unlike the real metal; the moments lower it by about 40 meV per atom), ferromagnetic hcp Gd, fcc Al and O₂ molecules."], "on_the_method": {"known_error": "In our tests on 19 crystals other than halides to which it gave over 6 eV, HSE06 missed the measured gap, mostly an edge of absorption, by 0.65 eV on average, and was usually too narrow."}}, "run_times": {"this_property": ["r²SCAN single point, 14 runs (20 atoms): from 13 s (54 k-points, spin-polarised, light settings) to 69 s (200 k-points, spin-polarised) on 4 vCPUs, summing to 4.8 min.", "r²SCAN single point, 10 runs (spin-polarised): from 7 s (40 atoms, 3×3×3 k-mesh, light settings) to 3.5 min (80 atoms, 60 k-points) on 16 vCPUs, summing to 5.1 min.", "r²SCAN relaxation, 3 runs: from 8 s (20 atoms, 54 k-points, spin-polarised, 6 steps) to 5.0 min (80 atoms, 3×3×3 k-mesh, spin-polarised, 4 steps) on 16 vCPUs, summing to 5.3 min.", "r²SCAN relaxation (20 atoms, 36 k-points, 5 steps): 14 s on 4 vCPUs (AMD EPYC).", "r²SCAN single point with band energies, 5 runs: from 8 s (20 atoms, 72 k-points, bands at 91 k-points) to 13 min (80 atoms, 60 k-points, bands at 69 k-points, spin-polarised) on 16 vCPUs, summing to 27 min.", "r²SCAN single point with band energies, 3 runs (20 atoms): from 13 s (72 k-points, bands at 30 k-points) to 2.5 min (200 k-points, bands at 18 k-points, spin-polarised) on 4 vCPUs, summing to 4.4 min.", "The learned potential PET-MAD, first guess at the structure, which DFT may not use (20 atoms): 11 s on 4 vCPUs (Intel Xeon).", "The learned potential PET-OMat, relaxations of the shaken end members, with the choice of their supercell (80 atoms): 26 s on 4 vCPUs (Intel Xeon).", "icet and the learned potential PET-OMat, search for a special quasirandom structure, and its relaxation to start DFT from, 2 runs (80 atoms): 30 to 34 s each on 4 vCPUs.", "HSE06 single point with band energies (80 atoms, 8 k-points, bands at 1 k-point, spin-polarised): 6.1 min on 32 vCPUs (Intel Xeon).", "Together these used 14 vCPU-hours.", "Its runs, timed or not, include those on its pure end members."]}}